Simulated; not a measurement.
{"formula": "CuFeV2O7", "space_group": "C2", "property": "surface energy and band edges", "of": {"face": "(1 1 -1)", "terminations": ["O, with O at 0.54 Å, V at 1.08 Å and CuO at 1.45 Å beneath it as cut", "O, with V at 1.65 Å beneath it as cut"]}, "method": {"name": "r²SCAN+U (U = 2.5 eV on Fe and 1 eV on V) on a slab", "program": "dft"}, "notes": ["The cut isn't flat, but goes round some atoms.", "The cut breaks 8.9 Fe–O (1.95 to 2.07 Å) and 3.0 Cu–O (2.02 Å) bonds per nm², for the two new faces together.", "The slab's two sides differ, so its energy and stress are their means, and any pair of numbers is in the order of the terminations.", "With a U, the d or f electrons at a face may have several states, and no other was sought.", "The slab is bare and stoichiometric. A learned potential (PET-OMat) chose its cut and starting positions, from which r²SCAN+U relaxed it, with its middle held.", "The remaining notes are on the crystal's structure and ground state.", "r²SCAN binds monovalent Cu in oxides too weakly against divalent Cu and the metal, by about 0.1 eV for each Cu atom in our test against measurement. So it makes Cu₂O unstable against CuO and Cu, though the real one is stable.", "In our tests on oxides, the gap in r²SCAN with a U missed measured ones by 0.5 eV on average, and was about as often too wide as too narrow.", "r²SCAN+U can choose the wrong magnetic order, or give one to a crystal that really has none."], "caution": "Some of these results are doubtful; see the notes after them.", "values": {"mean_surface_energy_J_per_m2": null, "ionisation_energy_eV": null, "electron_affinity_eV": null}, "structure": {"cell": {"a": 6.806, "b": 8.171, "c": 4.951, "beta": 105.97}, "sites": [["Cu", "2a", 0, 0, 0], ["Fe", "2a", 0, 0.3726, 0], ["V", "4c", 0.2161, 0.7196, 0.4058], ["O", "2b", 0, 0.7921, 0.5], ["O", "4c", 0.0966, 0.1917, 0.2797], ["O", "4c", 0.158, 0.5353, 0.2584], ["O", "4c", 0.2493, 0.8609, 0.1612]], "relaxed_in": "r²SCAN+U (U = 2.5 eV on Fe and 1 eV on V)", "starting_structure": "a calculated one from the Open Quantum Materials Database", "slab": {"atoms": 110, "thickness_A": 19.6, "surface_cell": {"a": 6.6, "b": 10.63, "gamma": 106.1}}}, "ground_state": {"method": "r²SCAN+U", "program": "dft", "energy_above_hull_meV_per_atom": 12, "magnetic_order": "antiferromagnetic"}, "notes_on_the_results": {"notes": ["The slab, or the cell that it's set against, may not have kept the crystal's state of spins and orbitals, since the slab has under a quarter of that cell's gap. So its figures are unreliable, and none is given as a value."], "on_the_method": {"known_error": "None applies, since it gives no value."}}, "run_times": {"this_property": ["The learned potential PET-OMat, first guess at the structure, which DFT may not use (22 atoms): 13 s on 4 vCPUs (AMD EPYC).", "The learned potential PET-OMat, screening and relaxations of candidate slabs, 4 runs: from 2.7 min (at most 96 atoms, 1 face) to 9.1 min (at most 200 atoms, 5 faces) on 16 vCPUs (AMD EPYC), summing to 23 min.", "r²SCAN+U single point, 20 runs (spin-polarised): from 26 s (22 atoms, 140 k-points) to 34 min (110 atoms, 20 k-points, cell with vacuum) on 16 vCPUs, summing to 2.7 h.", "r²SCAN+U single point, 3 runs (110 atoms, 54 k-points, spin-polarised, cell with vacuum): 14 to 21 min each on 32 vCPUs (Intel Xeon), summing to 48 min.", "r²SCAN+U relaxation in a fixed cell, 9 runs (spin-polarised, cell with vacuum): from 2.1 min (44 atoms, 12 k-points, 5 steps) to 17 min (66 atoms, 24 k-points, 7 steps) on 16 vCPUs, summing to 73 min.", "r²SCAN+U relaxation in a fixed cell, 2 runs (110 atoms, 24 k-points, spin-polarised, cell with vacuum): 15 min (10 steps) and 17 min (9 steps) on 32 vCPUs (Intel Xeon).", "HSE06 single point with band energies (22 atoms, 36 k-points, bands at 5 k-points, spin-polarised): 52 s on 16 vCPUs (Intel Xeon).", "r²SCAN+U single point with band energies (22 atoms, 36 k-points, bands at 1 k-point, spin-polarised): 28 s on 4 vCPUs (Intel Xeon).", "r²SCAN+U single point with band energies, 2 runs (spin-polarised): 27 s (22 atoms, 75 k-points, bands at 1 k-point) and 33 min (110 atoms, 20 k-points, bands at 20 k-points, cell with vacuum) on 16 vCPUs (Intel Xeon).", "r²SCAN+U single point with band energies (110 atoms, 54 k-points, bands at 17 k-points, spin-polarised, cell with vacuum): 24 min on 32 vCPUs (Intel Xeon).", "HSE06 single point, 4 runs (spin-polarised, cell with vacuum): from 11 min (44 atoms, 12 k-points) to 17 min (66 atoms, 8 k-points) on 16 vCPUs (Intel Xeon), summing to 57 min.", "Together these used 150 vCPU-hours.", "These runs were for 4 cuts of its faces together."]}}